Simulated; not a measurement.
{"formula": "CaSiN2", "space_group": "Pbca", "property": "point defect", "of": {"defect": "interstitial Si"}, "method": {"name": "DD-RSH-CAM supercell at one k-point, with the atoms held where r²SCAN left them after a search in PBEsol, and corrected for its size", "program": "VASP 6.6.1, with our DFT code for the band gap and the permittivities, and pydefect 0.10.1 for the correction", "known_error": "This sort of defect wasn't checked systematically, but donors' levels deeper than 0.1 eV were 0.4 eV from measured ones on average, and anion vacancies' 0.2 eV."}, "notes": ["Charges from +4 to −4 were calculated, in a supercell of 128 atoms whose images lie 10.2 Å apart. There, at one mean-value k-point, away from Γ, VASP relaxed 30 defect structures with PBEsol, and then, with r²SCAN, the best at each charge that the defect held. A relaxation stops, often at its first step in the second functional, once it is predicted to gain under 4 meV more in the first or 8 meV in the second, and that gain is counted. One that runs out of steps may have up to 50 meV left. The size correction (after Kumagai and Oba) uses a static permittivity of 10.9 to 17.4 by axis.", "Each charge's spin was chosen at a k-point that splits degenerate levels, and in PBEsol unless another came close there, so a higher one may be the true one. Only its likeliest places were calculated, so a lower one may have been missed. Only the nearest neighbours are listed, so longer bonds may be left out.", "The remaining notes are on the crystal's structure and ground state.", "A real form can lie above another if it is made at high pressure or temperature. DFT can also misrank two forms, as r²SCAN puts rutile above anatase, and hcp Co above bcc.", "The gap in r²SCAN is typically 20 to 30% too narrow, by our tests."], "caution": "Some of these results are doubtful; see the notes after them.", "structure": {"cell": {"a": 5.121, "b": 10.196, "c": 14.788}, "sites": [["Ca", "8c", 0.1521, 0.2257, 0.1875], ["Ca", "8c", 0.241, 0.509, 0.5651], ["Si", "8c", 0.1837, 0.23, 0.4373], ["Si", "8c", 0.2272, 0.5163, 0.812], ["N", "8c", 0.0949, 0.5232, 0.2156], ["N", "8c", 0.1486, 0.7231, 0.0354], ["N", "8c", 0.1953, 0.5732, 0.4091], ["N", "8c", 0.2234, 0.1799, 0.8382]], "relaxed_in": "r²SCAN", "starting_structure": "a measured one from the Crystallography Open Database"}, "values": {"host_band_gap_eV": 5.46, "stable_charges": null, "transition_levels": [{"charges": "+4/+2", "above_valence_band_eV": 2.18, "below_conduction_band_eV": 3.28}, {"charges": "+2/0", "above_valence_band_eV": 2.96, "below_conduction_band_eV": 2.5}, {"charges": "0/-1", "above_valence_band_eV": 3.09, "below_conduction_band_eV": 2.36}, {"charges": "-1/-4", "above_valence_band_eV": null, "below_conduction_band_eV": null}]}, "ground_state": {"method": "r²SCAN", "program": "our DFT code", "energy_above_hull_meV_per_atom": 14, "magnetic_order": "none"}, "notes_on_the_results": {"notes": ["VASP then ran DD-RSH-CAM on nine of the defect's structures and on the perfect cell, with the atoms held. Those are the states that were stable in r²SCAN or might become so, and the hybrid hasn't tested any other charge. The valence-band top is the perfect cell's highest level, moved by r²SCAN's step from its k-point to the true top, and the gap of 5.5 eV is DD-RSH-CAM's by our DFT code. DD-RSH-CAM's share of exact exchange falls from 100% at short range to 22% at long range, which is the inverse of the crystal's electronic permittivity, and is half way between at 0.3 Å.", "The study in r²SCAN has these doubts. The closed shell at a charge of −2 came out unstable beside a stable open one, from whose structure it wasn't started. So a lower form or spin of it may have been missed, and its energy and levels aren't settled. The hybrid ran only on its structures, so a level beside a charge of −2 isn't settled here either.", "As the Fermi level rises through the gap, the defect's charge seems to go from +4 to +2, then 0, then −1, then −4. (+4/+2) lies 2.18 eV above the valence-band top and 3.28 eV below the conduction-band bottom. It takes more than one electron at once (negative U), and there the charge +3 lies 0.97 eV higher. (+2/0) lies 2.96 eV above the valence-band top and 2.50 eV below the conduction-band bottom. It takes more than one electron at once (negative U), and there the charge +1 lies 0.72 eV higher. (0/−1) lies 3.09 eV above the valence-band top and 2.36 eV below the conduction-band bottom. (−1/−4) isn't settled, and came out 4.83 eV above the valence-band top and 0.63 eV below the conduction-band bottom. It takes more than one electron at once (negative U), and there the charge −2 lies 0.38 eV higher and −3 lies 0.09 eV higher.", "Counting from the valence-band top, the study from r²SCAN's energies, in HSE06's gap of 4.7 eV, has (+4/+2) at 1.80 eV; (+2/0) at 2.46 eV; (0/−1) at 2.62 eV; (−1/−3) at 4.29 eV; (−3/−4) at 4.31 eV. That puts (+4/+2) 2.94 eV, (+2/0) 2.29 eV, (0/−1) 2.12 eV, (−1/−3) 0.45 eV and (−3/−4) 0.44 eV below HSE06's conduction-band bottom. Not all of that study's levels are settled.", "At a charge of +2, it has 3 N at 1.83 Å, and one Ca atom has moved 1.2 Å away from it. At a charge of 0, it has 1 N at 1.70 Å, and 2 N atoms have moved 1.0 to 1.2 Å away from it. At a charge of +4, it has 4 N at 1.63 to 1.91 Å, and one Si atom has moved 1.2 Å away from it. At a charge of −1, with one unpaired electron and 46% of the atoms' spin on one Si, it has 1 N at 1.76 Å, and 2 N atoms have moved 1.1 to 1.3 Å away from it. At a charge of −4, it has 1 N at 1.86 Å and 1 Si at 2.21 Å, and 3 N atoms have moved 1.0 to 1.4 Å off their sites.", "At a charge of 0 at least one starting structure didn't settle, or rearranged the whole cell, and is left out.", "The remaining notes are on the crystal's structure and ground state.", "The crystal lies 14 meV per atom above another structure of this formula, one from our own calculations in space group P2_12_12_1."]}, "run_times": {"this_property": ["Our DFT code, r²SCAN DFPT permittivity and Born charges with their ground state (64 atoms, 16 k-points, further k-points of its own for the field's response): 49 s on 16 vCPUs (AMD EPYC).", "Our DFT code, RPA@r²SCAN dielectric matrix at one q-point with its ground state (64 atoms, 2 k-points, 3,221 empty bands, 100 eV screening cutoff): 5.0 min on 16 vCPUs (AMD EPYC).", "Our DFT code, DD-RSH-CAM single point (64 atoms, 8 k-points): 3.9 min on 32 vCPUs (AMD EPYC).", "Our DFT code, DD-RSH-CAM's screened stand-in single point with band energies (64 atoms, 8 k-points, bands at 1 k-point): 3.9 min on 32 vCPUs (AMD EPYC).", "Our DFT code, r²SCAN single point (64 atoms, 16 k-points): 15 s on 16 vCPUs (AMD EPYC).", "Our DFT code, HSE06 single point with band energies (64 atoms, 8 k-points, bands at 1 k-point): 3.4 min on 32 vCPUs (AMD EPYC).", "Our DFT code, r²SCAN single point with band energies (64 atoms, 30 k-points, bands at 4 k-points): 25 s on 16 vCPUs (AMD EPYC).", "Our DFT code, r²SCAN DFPT Γ-point phonons, permittivity and Born charges with their ground state (64 atoms, 16 k-points, further k-points of its own for the field's response): 5.7 min on 16 vCPUs (AMD EPYC).", "pydefect, finite-size charge corrections, 42 runs: 2 to 4 s each on 4 vCPUs (AMD EPYC), summing to 2.0 min.", "Its runs, timed or not, include those on the perfect crystal, and the semilocal search for the defect's structures."]}}